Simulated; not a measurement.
{"formula": "KYbW2O8", "space_group": "P-1", "property": "the optical frequencies, with the atoms that move in each", "method": {"name": "lattice dynamics at Γ, starting from the crystal as relaxed in RPBE", "program": "our DFT code", "run_in": "RPBE", "as_run": ["Our DFT code calculated the vibrations at Γ by perturbation theory in RPBE, for the relaxed crystal, in its magnetic order."], "in_general": "The harmonic frequencies at the zone centre of the primitive cell are calculated in the ground state's own method and magnetic order, for a metal or an insulator. They leave out the longitudinal shift, anharmonicity and the rest of the zone, so they can't show that a crystal is stable. Against 15 or more crystals' measurements, r²SCAN's and HSE06's highest frequency was typically 2 or 3% off, more if soft. Our DFT code gives the force constants, or VASP the forces on displaced atoms, from which our own scripts take them. The scripts impose the crystal's symmetry and the acoustic sum rule, and find the modes.", "caveats": ["The ground state's runs didn't search the filling of the open d or f shell, so a state of lower energy, perhaps with a gap, may have been missed."]}, "notes": ["Our DFT code calculated the vibrations at Γ by perturbation theory in RPBE, for the relaxed crystal, in its magnetic order."], "structure": {"cell": {"a": 7.494, "b": 7.818, "c": 7.829, "alpha": 60.83, "beta": 86.99, "gamma": 61.38}, "sites": [["K", "2i", 0.2032, 0.2469, 0.3033], ["Yb", "2i", 0.25, 0.7345, 0.2979], ["W", "2i", 0.2946, 0.2327, 0.8145], ["W", "2i", 0.3046, 0.7366, 0.8074], ["O", "2i", 0.0377, 0.3038, 0.725], ["O", "2i", 0.0443, 0.8933, 0.8354], ["O", "2i", 0.2258, 0.4352, 0.8879], ["O", "2i", 0.2454, 0.7854, 0.56], ["O", "2i", 0.3706, 0.9641, 0.0843], ["O", "2i", 0.3741, 0.373, 0.5799], ["O", "2i", 0.3852, 0.9384, 0.7398], ["O", "2i", 0.4007, 0.5483, 0.1171]], "relaxed_in": "RPBE", "starting_structure": "a calculated one from the Materials Project"}, "values": {"lowest_optical_vibration_at_Γ_in_cm⁻¹": 63, "highest_vibration_at_Γ_without_the_longitudinal_shift_in_cm⁻¹": 891}, "notes_on_the_results": {"notes": ["Optical vibrations at Γ in cm⁻¹, each with the element that has the largest share of its kinetic energy: 63 (45% Yb), 78 (46% Yb), 78 (66% W), 84 (51% W), 85 (50% W), 89 (44% K), 92 (45% Yb), 96 (54% K), 98 (66% Yb), 104 (68% K), 105 (49% W), 108 (52% K), 113 (45% W), 118 (40% K), 132 (65% K), 133 (47% O), 137 (41% K), 140 (33% K), 144 (37% O), 149 (72% O), 153 (43% Yb), 176 (98% O), 182 (64% O), 186 (59% W), 195 (78% O), 208 (84% O), 218 (98% O), 221 (71% O), 237 (81% O), 251 (96% O), 256 (90% O), 261 (96% O), 263 (93% O), 271 (96% O), 290 (87% O), 293 (92% O), 301 (95% O), 318 (97% O), 322 (95% O), 327 (88% O), 327 (95% O), 343 (89% O), 348 (94% O), 362 (91% O), 371 (95% O), 375 (90% O), 388 (96% O), 390 (90% O), 399 (93% O), 405 (97% O), 413 (99% O), 481 (100% O), 486 (100% O), 496 (94% O), 528 (91% O), 554 (97% O), 629 (97% O), 677 (94% O), 692 (94% O), 721 (93% O), 733 (93% O), 744 (92% O), 753 (93% O), 771 (91% O), 778 (91% O), 839 (99% O), 851 (97% O), 882 (97% O), 891 (96% O).", "Each element's frequency in cm⁻¹, if one of its atoms moved in every primitive cell, all in step, with the other atoms held, as a root mean square over sites and directions: K 115, Yb 114, W 252 and O 482. The root mean square of all the frequencies at Γ, with the three acoustic ones as zero, is 410 cm⁻¹."]}, "run_times": {"this_calculation": ["Our DFT code, RPBE DFPT Γ-point phonons with their ground state (24 atoms, 7×7×7 k-mesh, spin-polarised): 13 h on 16 vCPUs (AMD EPYC)."]}}